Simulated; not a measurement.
{"formula": "AgHgPS4", "space_group": "Pc", "property": "Raman spectrum", "method": {"name": "harmonic modes at Γ, from force constants, Born charges and Raman tensors by perturbation theory in r²SCAN, with Placzek's formula for a powder's areas at 532 nm and 300 K, off resonance", "program": "The DFT code, with our own scripts for the modes, their symmetries and their areas", "known_error": "In our tests on 40 insulators, half of 110 measured Raman lines were met within 1.4%, and nine in ten within 7%; the line of largest area was the one that is measured strongest in 8 of 10 crystals (whose spectra we took from memory), and no efficiency was set against a measured one."}, "notes": ["Strongest means of largest area. Widths aren't calculated, and a narrow line may stand taller.", "Only a few kinds of bond are examined in naming a mode's motion, so it may also stretch others.", "Stability away from Γ wasn't calculated.", "The values leave out spin–orbit coupling.", "The remaining notes are on the crystal's structure and ground state.", "r²SCAN puts Cu's and Ag's filled d levels too high, so such a compound's gap is typically 0.6 to 1.1 eV too narrow, and can close."], "caution": "Some of these results are doubtful; see the notes after them.", "structure": {"cell": {"a": 6.32, "b": 6.486, "c": 9.835, "beta": 129.13}, "sites": [["Ag", "2a", 0, 0.1379, 0], ["Hg", "2a", 0.2457, 0.3156, 0.745], ["P", "2a", 0.49, 0.1839, 0.4963], ["S", "2a", 0.1302, 0.3091, 0.2832], ["S", "2a", 0.4294, 0.1193, 0.0261], ["S", "2a", 0.6225, 0.3478, 0.7172], ["S", "2a", 0.7762, 0.2148, 0.4602]], "relaxed_in": "r²SCAN", "starting_structure": "a calculated one from the Open Quantum Materials Database"}, "values": {"lines_allowed_by_symmetry": 39, "strongest_line_cm-1": 198, "strongest_line_percent_of_area": 21, "strongest_line_efficiency_1e-9_per_cm_per_sr": 1400, "total_efficiency_1e-9_per_cm_per_sr": 7000, "lines": [{"frequency_cm-1": 33, "symmetry": "A′", "area_percent_of_strongest": null, "kinetic_energy_and_motion": "Hg 89%"}, {"frequency_cm-1": 36, "symmetry": "A″", "area_percent_of_strongest": null, "kinetic_energy_and_motion": "Hg 86%"}, {"frequency_cm-1": 37, "symmetry": "A″", "area_percent_of_strongest": null, "kinetic_energy_and_motion": "Ag 75%"}, {"frequency_cm-1": 40, "symmetry": "A′", "area_percent_of_strongest": null, "kinetic_energy_and_motion": "Ag 50%, Hg 38%"}, {"frequency_cm-1": 46, "symmetry": "A″", "area_percent_of_strongest": null, "kinetic_energy_and_motion": "Hg 81%"}, {"frequency_cm-1": 47, "symmetry": "A″", "area_percent_of_strongest": null, "kinetic_energy_and_motion": "Ag 47%, Hg 41%"}, {"frequency_cm-1": 52, "symmetry": "A′", "area_percent_of_strongest": 6, "kinetic_energy_and_motion": "Ag 73%, Hg 18%"}, {"frequency_cm-1": 55, "symmetry": "A′", "area_percent_of_strongest": 10, "kinetic_energy_and_motion": "Ag 60%, Hg 29%"}, {"frequency_cm-1": 60, "symmetry": "A″", "area_percent_of_strongest": "<1", "kinetic_energy_and_motion": "Ag 79%"}, {"frequency_cm-1": 91, "symmetry": "A″", "area_percent_of_strongest": 11, "kinetic_energy_and_motion": "S 47%, Ag 29%; shifts PS₄ groups"}, {"frequency_cm-1": 101, "symmetry": "A′", "area_percent_of_strongest": 14, "kinetic_energy_and_motion": "S 50%, Ag 19%, P 17%; shifts PS₄ groups"}, {"frequency_cm-1": 114, "symmetry": "A′", "area_percent_of_strongest": 17, "kinetic_energy_and_motion": "S 49%, Ag 28%, P 16%"}, {"frequency_cm-1": 135, "symmetry": "A′", "area_percent_of_strongest": 10, "kinetic_energy_and_motion": "S 67%, P 25%; shifts PS₄ groups"}, {"frequency_cm-1": 144, "symmetry": "A″", "area_percent_of_strongest": 3, "kinetic_energy_and_motion": "S 64%, P 23%; shifts PS₄ groups"}, {"frequency_cm-1": 151, "symmetry": "A″", "area_percent_of_strongest": 1, "kinetic_energy_and_motion": "S 68%, P 22%; shifts PS₄ groups"}, {"frequency_cm-1": 165, "symmetry": "A″", "area_percent_of_strongest": 6, "kinetic_energy_and_motion": "S 88%; turns PS₄ groups"}, {"frequency_cm-1": 166, "symmetry": "A′", "area_percent_of_strongest": 7, "kinetic_energy_and_motion": "S 91%; turns PS₄ groups"}, {"frequency_cm-1": 175, "symmetry": "A″", "area_percent_of_strongest": 1, "kinetic_energy_and_motion": "S 89%; turns PS₄ groups"}, {"frequency_cm-1": 178, "symmetry": "A′", "area_percent_of_strongest": 35, "kinetic_energy_and_motion": "S 94%; turns PS₄ groups"}, {"frequency_cm-1": 194, "symmetry": "A″", "area_percent_of_strongest": "<1", "kinetic_energy_and_motion": "S 94%; turns PS₄ groups"}, {"frequency_cm-1": 198, "symmetry": "A′", "area_percent_of_strongest": 100, "kinetic_energy_and_motion": "S 94%; turns PS₄ groups"}, {"frequency_cm-1": 239, "symmetry": "A″", "area_percent_of_strongest": 12, "kinetic_energy_and_motion": "S 93%; bends PS₄ groups"}, {"frequency_cm-1": 242, "symmetry": "A′", "area_percent_of_strongest": 57, "kinetic_energy_and_motion": "S 94%; bends PS₄ groups"}, {"frequency_cm-1": 255, "symmetry": "A″", "area_percent_of_strongest": 9, "kinetic_energy_and_motion": "S 94%; bends PS₄ groups"}, {"frequency_cm-1": 261, "symmetry": "A′", "area_percent_of_strongest": 71, "kinetic_energy_and_motion": "S 96%; bends PS₄ groups"}, {"frequency_cm-1": 271, "symmetry": "A″", "area_percent_of_strongest": 7, "kinetic_energy_and_motion": "S 85%; bends PS₄ groups"}, {"frequency_cm-1": 272, "symmetry": "A′", "area_percent_of_strongest": 14, "kinetic_energy_and_motion": "S 89%; bends PS₄ groups"}, {"frequency_cm-1": 287, "symmetry": "A′", "area_percent_of_strongest": 16, "kinetic_energy_and_motion": "S 86%; bends PS₄ groups"}, {"frequency_cm-1": 289, "symmetry": "A″", "area_percent_of_strongest": 4, "kinetic_energy_and_motion": "S 92%; bends PS₄ groups"}, {"frequency_cm-1": 289, "symmetry": "A′", "area_percent_of_strongest": 10, "kinetic_energy_and_motion": "S 89%; bends PS₄ groups"}, {"frequency_cm-1": 296, "symmetry": "A″", "area_percent_of_strongest": 9, "kinetic_energy_and_motion": "S 94%; bends PS₄ groups"}, {"frequency_cm-1": 397, "symmetry": "A″", "area_percent_of_strongest": "<1", "kinetic_energy_and_motion": "S 100%; stretches P–S symmetrically"}, {"frequency_cm-1": 401, "symmetry": "A′", "area_percent_of_strongest": 42, "kinetic_energy_and_motion": "S 99%; stretches P–S symmetrically"}, {"frequency_cm-1": 501, "symmetry": "A′", "area_percent_of_strongest": 3, "kinetic_energy_and_motion": "P 63%, S 37%; stretches P–S antisymmetrically"}, {"frequency_cm-1": 503, "symmetry": "A′", "area_percent_of_strongest": 1, "kinetic_energy_and_motion": "P 62%, S 38%; stretches P–S antisymmetrically"}, {"frequency_cm-1": 511, "symmetry": "A′", "area_percent_of_strongest": 1, "kinetic_energy_and_motion": "P 62%, S 38%; stretches P–S antisymmetrically"}, {"frequency_cm-1": 511, "symmetry": "A″", "area_percent_of_strongest": 2, "kinetic_energy_and_motion": "P 64%, S 36%; stretches P–S antisymmetrically"}, {"frequency_cm-1": 523, "symmetry": "A″", "area_percent_of_strongest": 2, "kinetic_energy_and_motion": "P 63%, S 37%; stretches P–S antisymmetrically"}, {"frequency_cm-1": 539, "symmetry": "A″", "area_percent_of_strongest": 1, "kinetic_energy_and_motion": "P 64%, S 35%; stretches P–S antisymmetrically"}], "optical_modes_by_where_symmetry_allows_them": {"Raman and infrared": "19A′ + 20A″"}, "mean_electronic_permittivity": 6.6}, "ground_state": {"method": "r²SCAN", "program": "dft", "energy_above_hull_meV_per_atom": 0, "magnetic_order": "none"}, "notes_on_the_results": {"notes": ["Its lines under 50 cm⁻¹ aren't counted among the strongest, in the shares or in the efficiencies. They lie close to the laser's own line, and their areas go nearly as the inverse square of an unsure frequency. As calculated, and in percent of the strongest line above 50 cm⁻¹, those areas are 54 at 33, 5 at 36, 10 at 37, 14 at 40, 2 at 46 and 5 at 47 cm⁻¹.", "The line at 261 cm⁻¹ is 71% as strong as the strongest, so the calculation's error could make them change places.", "In the vibration at 198 cm⁻¹, with the largest move of an atom taken as 0.1 Å, the first-order changes of length include −0.07 to +0.09 Å for Ag–S (2.56 to 2.63 Å long, and changing most at 2.60) and 0.00 to +0.07 Å for Hg–S (2.56 to 2.64 Å long, and changing most at 2.57).", "For the three strongest lines above 50 cm⁻¹, the sites with at least 15% of the kinetic energy are: S1 (40%), S4 (33%) and S3 (19%) in the A′ line at 198 cm⁻¹; S2 (47%), S4 (27%) and S1 (17%) in the A′ line at 261 cm⁻¹; S2 (41%) and S1 (25%) in the A′ line at 242 cm⁻¹. An element's sites are numbered in the structure's order.", "With a least direct gap of only 1.93 eV in r²SCAN, the Raman strengths are rough, and in our test a gap of 1.2 eV gave ZnO the wrong strongest line. They grow fast as a gap narrows, so any error in the gap shows in them, and a laser of 2.33 eV that is near the real gap, or above it, gives other strengths, by resonance.", "Polar modes are given at their transverse frequencies, with only the Raman area that is scattered within about 15 cm⁻¹ of those. Their longitudinal and oblique waves scatter at other frequencies, up to 550 cm⁻¹, and are left out of the lines, the total and the shares."]}, "run_times": {"this_property": ["r²SCAN DFPT Γ-point phonons, permittivity and Born charges with their ground state (14 atoms, 54 k-points, further k-points of its own for the field's response): 85 s on 16 vCPUs (AMD EPYC).", "r²SCAN DFPT Raman tensors and χ⁽²⁾ with their ground state (14 atoms, 48 k-points, 168-point k-mesh for the density and further k-points of its own for the field's response): 3.6 min on 16 vCPUs (AMD EPYC).", "Together these used 80 vCPU-minutes."]}}